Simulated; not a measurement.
{"formula": "Dy2CuGe4O12", "space_group": "P-1", "property": "magnetic ground state among collinear orders", "method": {"name": "r²SCAN+U (U = 3 eV on Cu)", "program": "our DFT code", "known_error": "It can choose the wrong order, or give one to a crystal that really has none, and on three antiferromagnets of divalent Cu in our tests, r²SCAN with a U made the strongest coupling 1.3 to 1.9 times the measured one. Its competing phases and elements may have used one too. Put on one zero, their energies agreed within 0.13 meV per atom in nine of ten, but about one magnetic run in fifty ended in another state."}, "notes": ["The moments are spins alone, and a site's is that within a sphere whose radius is about 0.4 of its atom's shortest bond.", "A label such as O3 counts that element's sites, in the structure's order.", "Dy is calculated as trivalent, with its 4f electrons held in the core, so their moment and levels are left out. Its PAW file is pslibrary's, regenerated with an added f projector that was set by agreement with VASP.", "In our tests on ten oxides and oxychlorides of divalent Cu, the gap in r²SCAN with a U missed measured ones by 0.4 eV on average, and was from 1.0 too narrow to 0.4 too wide."], "caution": "Some of these results are doubtful; see the notes after them.", "structure": {"cell": {"a": 4.922, "b": 7.194, "c": 7.909, "alpha": 66.44, "beta": 87.24, "gamma": 77.54}, "sites": [["Dy", "2i", 0.0474, 0.7685, 0.4537], ["Cu", "1a", 0, 0, 0], ["Ge", "2i", 0.4206, 0.3817, 0.7948], ["Ge", "2i", 0.4612, 0.1659, 0.2226], ["O", "2i", 0.2189, 0.4223, 0.6053], ["O", "2i", 0.2283, 0.0651, 0.3887], ["O", "2i", 0.2475, 0.0078, 0.7969], ["O", "2i", 0.2525, 0.7733, 0.1926], ["O", "2i", 0.2663, 0.3009, 0.01], ["O", "2i", 0.413, 0.6547, 0.7157]], "relaxed_in": "r²SCAN+U (U = 3 eV on Cu)", "starting_structure": "a measured one from the Crystallography Open Database"}, "values": {"magnetic_order_without_4f_moments": "ferromagnetic", "kind_of_order_is_decided_in_this_method": false, "net_moment_without_4f_moments_μB_per_formula_unit": 1.0, "magnetisation_without_4f_moments_T": 0.047, "site_moments_without_4f_moments_μB": {"Cu": 0.74, "O3": 0.05, "O4": 0.05}, "list_of_orders": [{"order": "spins opposed in none of the Cu–Cu pairs at 4.92 Å, all at 7.19 Å and all at 7.91 Å", "energy_meV_per_magnetic_atom": -0.2}, {"order": "spins opposed in none of the Cu–Cu pairs at 4.92 Å, all at 7.19 Å and none at 7.91 Å", "energy_meV_per_magnetic_atom": -0.2}, {"order": "spins opposed in all of the Cu–Cu pairs at 4.92 Å, none at 7.19 Å and none at 7.91 Å", "energy_meV_per_magnetic_atom": -0.2}, {"order": "spins opposed in all of the Cu–Cu pairs at 4.92 Å, none at 7.19 Å and all at 7.91 Å", "energy_meV_per_magnetic_atom": -0.1}, {"order": "parallel spins", "energy_meV_per_magnetic_atom": 0}]}, "ground_state": {"method": "r²SCAN+U", "program": "our DFT code", "energy_above_hull_meV_per_atom": 18}, "notes_on_the_results": {"notes": ["By their coarse meshes of k-points, the list's energies can be several meV off.", "The magnetic order is undecided, since the lowest states are too close to rank with confidence. One of them has opposed spins and no net moment, and the values are for another.", "No state is clearly lower than this one, of those found from nine collinear starts. The list's distances and energies, per Cu, are from rougher runs with fewer k-points, on the structure relaxed from parallel spins. With the full k-points, and relaxed only where that promised a gain, the best other state lies 0.2 meV per Cu lower. That is so slight that parallel spins are shown by convention. The gap depends on the order: in r²SCAN+U and on the same k-points, another state, with opposed spins and no net moment, has a gap that is 0.09 eV wider. The list leaves out further states, from −0.1 up.", "The electrons with a U may settle in several states, and this is the lowest that a search found in this cell."]}}